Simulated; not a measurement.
{"formula": "Li2SnSe3", "space_group": "Cc", "property": "point defect", "of": {"defect": "interstitial H"}, "method": {"name": "HSE06 supercell at one k-point, with the atoms held where r²SCAN+rVV10 left them after a search in PBEsol, and corrected for its size", "program": "VASP 6.6.1, with our DFT code for the band gap and the permittivities, and pydefect 0.10.1 for the correction", "known_error": "This sort of defect wasn't checked systematically, but donors' levels deeper than 0.1 eV were 0.3 eV from measured ones on average, and anion vacancies' 0.5 eV."}, "notes": ["Charges from +1 to −3 were calculated, in a supercell of 48 atoms whose images lie 10.6 Å apart. There, at one mean-value k-point, away from Γ, VASP relaxed 17 defect structures with PBEsol, and then, with r²SCAN+rVV10, the best at each charge that the defect held. A relaxation stops, often at its first step in the second functional, once it is predicted to gain under 4 meV more in the first or 8 meV in the second, and that gain is counted. One that runs out of steps may have up to 50 meV left. The size correction (after Kumagai and Oba) uses a static permittivity of 7.1 to 9.6 by axis.", "Only its likeliest places were calculated, so a lower one may have been missed. Only the nearest neighbours are listed, so longer bonds may be left out.", "The remaining notes are on the crystal's structure and ground state.", "The gap in r²SCAN+rVV10 is typically 20 to 30% too narrow, by our tests."], "caution": "Some of these results are doubtful; see the notes after them.", "structure": {"cell": {"a": 12.522, "b": 7.21, "c": 7.826, "beta": 120.98}, "sites": [["Li", "4a", 0, 0.0658, 0], ["Li", "4a", 0.1739, 0.4123, 0.5264], ["Sn", "4a", 0.3172, 0.0852, -0.0068], ["Se", "4a", 0.1235, 0.0972, 0.3746], ["Se", "4a", 0.2921, 0.4174, 0.897], ["Se", "4a", 0.4575, 0.0797, 0.3828]], "relaxed_in": "r²SCAN+rVV10", "starting_structure": "a measured one from the Crystallography Open Database"}, "values": {"host_band_gap_eV": 2.21, "stable_charges": null, "transition_levels": [{"charges": "+1/-1", "above_valence_band_eV": null, "below_conduction_band_eV": null}]}, "ground_state": {"method": "r²SCAN+rVV10", "program": "our DFT code", "energy_above_hull_meV_per_atom": 0, "magnetic_order": "none"}, "notes_on_the_results": {"notes": ["VASP then ran HSE06 on four of the defect's structures and on the perfect cell, with the atoms held. Those are the states that were stable in r²SCAN or might become so, and the hybrid hasn't tested any other charge. The valence-band top is the perfect cell's highest level, moved by r²SCAN's step from its k-point to the true top, and the gap of 2.2 eV is HSE06's by our DFT code. These values leave out spin–orbit coupling, which narrows the ground state's gap by 0.07 eV.", "As the Fermi level rises through the gap, the defect's charge seems to go from +1 to −1. (+1/−1) isn't settled: at a charge of 0, the study in r²SCAN, with self-interaction taken out, traps its electron, and the hybrid binds it less than that study does, and by under 0.6 eV if at all, on a structure from that study. Whatever that state's energy, the charges +1 and −1 cross 1.72 eV above the valence-band top and 0.49 eV below the conduction-band bottom, so the donor level is at least that deep. The charge of −1 may not be stable at all, since the state at a charge of 0 may lie lower.", "Counting from the valence-band top, the study from r²SCAN+rVV10's energies, in the same gap, has (+1/0) at 1.55 eV; (0/−1) at 1.71 eV. That study's energy at a charge of 0 isn't plain r²SCAN's, whose self-interaction tends to spread a carrier. The trapped electron's energy is taken from its orbital, as calculated in the same structure without that carrier. Not all of that study's levels are settled.", "At a charge of +1, it has 1 Se at 1.52 Å, and one Li atom has moved 1.2 Å away from it. At a charge of −1, it has 1 Se at 1.51 Å, and one Se atom has moved 0.8 Å towards it.", "With self-interaction taken out, the study in r²SCAN traps an electron 0.66 eV from the conduction-band bottom, at a charge of 0. Methods can differ by half an eV or more on such a carrier, even on one structure.", "At a charge of −1 at least one starting structure didn't settle, or rearranged the whole cell, and is left out.", "These further numbers aren't settled. A state at a charge of 0 isn't counted, since a carrier is bound less than in r²SCAN with its self-interaction taken out. If it is counted, then by HSE06's own states, at +1, 0 and −1, the metastable (+1/0) lies 0.35 eV below the conduction-band bottom."]}, "run_times": {"this_property": ["Our DFT code, r²SCAN single point, 2 runs (12 atoms): 12 s (36 k-points) and 18 s (5×5×5 k-mesh) on 4 vCPUs (AMD EPYC 9R45).", "Our DFT code, r²SCAN single point with band energies, 3 runs (12 atoms): from 23 s (36 k-points, bands at 5 k-points) to 43 s (36 k-points, bands at 75 k-points) on 4 vCPUs (Intel Xeon), summing to 99 s.", "Our DFT code, HSE06 single point (12 atoms, 36 k-points): 84 s on 16 vCPUs (Intel Xeon).", "Our DFT code, r²SCAN DFPT Γ-point phonons, permittivity and Born charges with their ground state (12 atoms, 48 k-points, further k-points of its own for the field's response): 95 s on 16 vCPUs (AMD EPYC).", "pydefect, finite-size charge corrections, 29 runs: 1 to 2 s each on 4 vCPUs (AMD EPYC), summing to 42 s.", "Its runs, timed or not, include those on the perfect crystal, and the semilocal search for the defect's structures."]}}